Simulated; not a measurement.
{"step": "AlHF* → AlF* + H*", "face": "RuAl(110)", "about": "Part of a network of reactions for the thermal atomic layer deposition of RuAl on itself. The slab was cut from the crystal at rev-vdW-DF2's lattice (a = 2.993 Å), and is 6.3 Å thick, with its lowest 50% of atoms held and Al and Ru outermost. In rev-vdW-DF2 its surface energy is 42% above that of the lowest face that was tried, (100), at chemical potentials midway between those of the film's equilibria with its two neighbouring solids. In rev-vdW-DF2's tests of this slab with Cl, CO and an adatom, a finer k-mesh than the energies' moved an energy of adsorption by up to 0.007 eV (0.4%), a wider cell (where the site was the same) by 0.01 eV (0.6%), and more held layers by 0.05 eV (2.7%), where the percentages are of those energies' mean size. The clean slab has no moment in rev-vdW-DF2, but r²SCAN+rVV10 has a magnetic state that is 1 meV an atom lower, which isn't used.", "method": "Plane-wave PAW DFT in our DFT code. rev-vdW-DF2 made the structures and vibrations, from starts that learned potentials proposed, and r²SCAN+rVV10, optB88-vdW and RPBE are single points on those structures. optB88-vdW is close kin to rev-vdW-DF2, so their agreement shows little, and RPBE has no dispersion, so it binds large fragments too weakly. A star marks what is adsorbed. Each fragment is alone in its cell on a clean face, where a film that grows is crowded and rough. Energies are electronic, with no zero-point energy unless they say so. The slab is Al32Ru32, with its lowest 32 atoms held, in a cell of 1.01 nm² by 22.5 Å, with a dipole correction. Its k-mesh is 2×2 shifted for structures and 3×3 for energies, which are extrapolated from a Gaussian smearing of 0.2 eV. Each energy had a search for lower electronic states. rev-vdW-DF2's also tested for a magnet, and the other methods have spin only where it found one. Wavenumbers are with the slab held still, so by the reduced mass the stretch of a bond to one of its atoms is too low, by up to about half where that atom is much the lighter. Reactants and products are each at their lowest found, and apart, from runs that aren't among those timed here. Atoms count as bonded within 1.22 times the sum of their covalent radii plus 0.1 Å, and hollows of different stacking aren't told apart.", "search": "The learned potential PET-MAD began 18 scans and 40 guesses with the bonds half made, and refined the lowest, which it also tried at 24 other places. Another learned potential climbed from 32 copies of the lowest tops. DFT tried 1 of the lowest paths, and a lower one may exist. Moves between sites and conformers are taken to be faster than the step. One calculator jumped between all these structures, which is the likely cause of any warning on its trajectory's energy.", "known_errors": ["Against 15 barriers of small molecules on Ru, Rh, Ir and NiAl, derived from measurements (three are those of functionals that match molecular beams, one of them RPBE), the mean absolute error was 0.41 eV (46% of the mean size) in rev-vdW-DF2, 0.50 (55%) in r²SCAN+rVV10, 0.35 (39%) in optB88-vdW and 0.16 (18%) in RPBE. On average rev-vdW-DF2 put the 7 from the gas 0.56 eV (77%) too low, the 5 splittings on the surface 0.29 eV (31%) too low and the 3 recombinations 0.28 eV (22%) too high. In rev-vdW-DF2, 29 differences between them of over 0.2 eV (0.87 on average) were 58% off, and 86% had the right sign. So rev-vdW-DF2 missed our pass mark (0.2 eV and 25%, with differences under 50% off and 85% right in sign). RPBE met it. Trends between faces are barely tested. No measured case had a halogen, a precursor or a large ligand, or was on Mo or a silicide.", "In all 26 whole reactions that were checked against tabulated enthalpies (of metal halides, carbonyls and RuO₄), all four methods put the way from the gaseous precursor to the film too far uphill, by a mean 1.6 to 1.9 eV a molecule (47% to 57% of the mean size). Their spread doesn't show this error, and how it's shared among the steps is unknown.", "A random 162 steps were searched again on PET-MAD alone, about three times as hard and from another seed. In rev-vdW-DF2 its top was over 0.1 eV lower (about 14% of a typical barrier) in 24, and that much higher in 11. Only 10 of the lower ones were converged saddles that lead to the products, and those were at most 0.5 eV lower.", "As a test of the program alone, VASP made r²SCAN+rVV10 single points on the same structures for 1099 steps of smaller fragments without spin. Its barriers differed from our DFT code's by a mean 0.004 eV (0.6% of their mean size), and by at most 0.03."], "outcome": "The top is a saddle that was converged on DFT's forces, with a negative curvature along its mode. DFT relaxations from its two sides gave the structures before and after it. Those could stop at 0.05 eV/Å, so either may be a shelf and no true minimum.", "top_above_the_reactants_eV": {"rev-vdW-DF2": 0.03, "r²SCAN+rVV10": 0.04, "optB88-vdW": 0.04, "RPBE": 0.04, "range": "0.01 eV, of values near zero (0.01 eV without RPBE)"}, "reaction_energy_eV": {"rev-vdW-DF2": 0.06, "r²SCAN+rVV10": 0.07, "optB88-vdW": 0.08, "RPBE": 0.09, "range": "0.03 eV, of values near zero (0.02 eV without RPBE)", "signs": "agree"}, "rates": {"about": "By transition-state theory, at kT/h over the highest in free energy of the top and the two sides, with no tunnelling, diffusion or count of equivalent paths. Where two fragments meet, a constant is per site, and is to be multiplied by both coverages. The adsorbate's atoms vibrate harmonically on a rigid slab, with imaginary modes and those under 50 cm⁻¹ raised to that, which understates the entropy of what is loosely bound.", "°C": [200, 300, 400], "forward": {"rev-vdW-DF2_zero_point_change_to_the_top_eV": -0.04, "rev-vdW-DF2_prefactor_over_the_top_at_300_°C_per_s": "1.2e+13", "log10_rate_constant_per_s": {"rev-vdW-DF2": [12.3, 12.5, 12.6], "r²SCAN+rVV10": [12.2, 12.4, 12.5], "optB88-vdW": [12.1, 12.3, 12.5], "RPBE": [12.0, 12.2, 12.4], "range": [0.3, 0.3, 0.2], "range_without_RPBE": [0.2, 0.2, 0.1]}}, "backward": "In every method its free energy only falls, so it's at the theory's ceiling of kT/h, about 1e13 per s."}, "in_rev-vdW-DF2": {"apart": {"AlHF*": "Al to 2 Al and 2 Ru; H to 1 Ru", "AlF*": "Al to 2 Al and 2 Ru", "H*": "H to 2 Ru"}, "along_the_path": {"before": {"eV_against_the_top_on_the_structures_mesh": -0.03, "parting_Al1–H3_Å": 2.0, "bonded": "Al to 2 Al and 2 Ru; H to 1 Ru"}, "top": {"eV_against_the_top_on_the_structures_mesh": 0.0, "parting_Al1–H3_Å": 2.45, "bonded": "Al to 2 Al and 2 Ru; H to 1 Ru"}, "after": {"eV_against_the_top_on_the_structures_mesh": -0.1, "parting_Al1–H3_Å": 3.09, "bonded": "Al to 2 Al and 2 Ru; H to 2 Ru"}}, "at_the_top": {"bonds_to_the_slab_Å": {"Al1–Ru(s)": [2.4, 2.48], "Al1–Al(s)": [2.86, 2.87], "H3–Ru(s)": [1.66]}, "own_bonds_Å": {"Al1–F2": 1.66}, "bader_charge_e": 0.76, "bader_charges_e": {"Al1": 1.83, "F2": -0.88, "H3": -0.2}, "work_function_eV": {"clean": 4.91, "with_it": 5.42}, "d_band_centre_of_the_bonded_atoms_when_clean_eV": -0.83, "largest_move_of_a_slab_atom_Å": 0.16, "wavenumbers_cm-1": "361i 61 95 175 207 214 246 825 1777", "structure_Å": "Al1 0.00 0.00 1.92; F2 -0.03 -0.07 3.58; H3 1.45 1.93 1.50; Al(s) 1.68 -1.24 -0.03; Al(s) -1.75 1.18 -0.03; Ru(s) 0.89 1.27 0.09; Ru(s) -0.92 -1.29 0.02"}}, "notes": ["In rev-vdW-DF2, optB88-vdW, RPBE the top lies below the reactants or the products, so the barrier is only the rise to the higher of those."], "run_times": ["a search for a fragment's poses with the learned potential PET-MAD (67 atoms): 119 s on 16 vCPUs (Intel Xeon).", "a search for a step's saddles with the learned potential PET-MAD (67 atoms): 500 s on 16 vCPUs (AMD EPYC).", "rev-vdW-DF2 search for a saddle and its ends in our DFT code, with the learned potential PET-MAD choosing the steps (67 atoms): 217 s on 16 vCPUs (Intel Xeon).", "rev-vdW-DF2 relaxation of a slab in our DFT code (64 atoms): 22 s on 16 vCPUs (AMD EPYC).", "rev-vdW-DF2 single point on a slab in our DFT code, with a search for lower electronic states, 3 runs (64 to 67 atoms): 40 to 566 s each on 16 vCPUs (Intel Xeon).", "r²SCAN+rVV10 single point on a slab in our DFT code, with a search for lower electronic states, 2 runs (64 to 67 atoms): 60 to 73 s each on 16 vCPUs (AMD EPYC).", "optB88-vdW single point on a slab in our DFT code, with a search for lower electronic states, 2 runs (64 to 67 atoms): 24 to 61 s each on 16 vCPUs (AMD EPYC, Intel Xeon).", "RPBE single point on a slab in our DFT code, with a search for lower electronic states, 2 runs (64 to 67 atoms): 22 s each on 16 vCPUs (AMD EPYC, Intel Xeon).", "searches for saddles and their ends with a learned potential, and not DFT (67 atoms): 14 s on one shared H100.", "rev-vdW-DF2 force constants of an adsorbate by finite differences in our DFT code (67 atoms): 176 s on 16 vCPUs (AMD EPYC)."]}